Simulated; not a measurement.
{"formula": "BN", "space_group": "P6_3mc", "property": "shifts of the vibrations at Γ with pressure", "method": {"name": "harmonic modes at Γ, from force constants by perturbation theory in r²SCAN, in cells with 2% less and more volume, with the shape and atoms relaxed", "program": "The DFT code, with our own scripts for the modes and their slopes", "known_error": "In our tests on 14 insulators without moments, half of 62 measured slopes, all under 10 cm⁻¹ per GPa, were met within 0.4, and nine in ten within 1.1."}, "notes": ["A Grüneisen parameter is −d ln ν/d ln V, and a slope is that times the frequency over the bulk modulus, both at zero pressure and 0 K.", "Polar modes are taken at their transverse frequencies.", "In our tests, two codes' Grüneisen parameters differed by up to 0.15 for lines above 170 cm⁻¹, and mostly by up to 0.4 for those from 90 to 150, and none under 90 was compared.", "The remaining notes are on the crystal's structure and ground state.", "The gap in r²SCAN is typically 20 to 30% too narrow, by our tests."], "structure": {"cell": {"a": 2.544, "c": 4.208}, "sites": [["B", "2b", "1/3", "2/3", 0], ["N", "2b", "1/3", "2/3", 0.3746]], "relaxed_in": "r²SCAN", "starting_structure": "a calculated one from the Materials Project"}, "values": {"highest_mode_slope_cm-1_per_GPa": 1.9, "highest_mode_gruneisen_parameter": 0.63, "least_gruneisen_parameter_of_modes_from_50_cm-1": 0.23, "modes": [{"frequency_cm-1": 487, "symmetry": "E2", "allowed_in": "Raman", "gruneisen_parameter": 0.23, "slope_cm-1_per_GPa": 0.3, "kinetic_energy_and_motion": "N 60%, B 40%"}, {"frequency_cm-1": 951, "symmetry": "E2", "allowed_in": "Raman", "gruneisen_parameter": 1.47, "slope_cm-1_per_GPa": 3.6, "kinetic_energy_and_motion": "B 60%, N 40%; stretches B–N"}, {"frequency_cm-1": 974, "symmetry": "B1", "allowed_in": "neither Raman nor infrared", "gruneisen_parameter": 1.46, "slope_cm-1_per_GPa": 3.6, "kinetic_energy_and_motion": "N 73%, B 27%"}, {"frequency_cm-1": 1023, "symmetry": "A1", "allowed_in": "Raman and infrared", "gruneisen_parameter": 1.31, "slope_cm-1_per_GPa": 3.4, "kinetic_energy_and_motion": "B 56%, N 44%; stretches B–N"}, {"frequency_cm-1": 1057, "symmetry": "E1", "allowed_in": "Raman and infrared", "gruneisen_parameter": 1.2, "slope_cm-1_per_GPa": 3.2, "kinetic_energy_and_motion": "B 56%, N 44%; stretches B–N"}, {"frequency_cm-1": 1146, "symmetry": "B1", "allowed_in": "neither Raman nor infrared", "gruneisen_parameter": 0.63, "slope_cm-1_per_GPa": 1.9, "kinetic_energy_and_motion": "B 73%, N 27%"}], "bulk_modulus_GPa": 392, "percent_change_of_axes_for_1_percent_of_volume": {"a": 0.33, "c": 0.33}}, "measured": ["Measured: bulk modulus 400 GPa (wurtzite, 300 K).", "Measured: bulk modulus 375 GPa (synchrotron powder diffraction in a diamond anvil cell to 66 GPa)."], "ground_state": {"method": "r²SCAN", "program": "dft", "energy_above_hull_meV_per_atom": 78, "magnetic_order": "none"}, "notes_on_the_results": {"notes": ["A separate calculation of its harmonic spectrum, by frozen waves, found no imaginary mode at its own wavevectors.", "The remaining notes are on the crystal's structure and ground state.", "The crystal lies 78 meV per atom above another structure of this formula, a measured one (COD 9008997) in space group P6_3/mmc, whose strongest bonds, judged by their lengths, form layers."]}, "run_times": {"this_property": ["r²SCAN relaxation in a fixed cell, 5 runs (4 atoms, 2,025 k-points): from 5 s (1 step) to 6 s (3 steps) on 4 vCPUs (AMD EPYC), summing to 28 s.", "r²SCAN DFPT Γ-point phonons with their ground state, 3 runs (4 atoms, 486 k-points): 5 to 9 s each on 4 vCPUs (AMD EPYC), summing to 22 s.", "Together these used 3.3 vCPU-minutes."]}}